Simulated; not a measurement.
{"formula": "Li2HgO2", "space_group": "I4/mmm", "property": "electric field gradients and quadrupole couplings", "method": {"name": "r²SCAN", "program": "dft", "known_error": "These runs use's own PAW data, which differ from the ground state's."}, "notes": ["The gradients are for atoms at rest. Vzz is the tensor's principal value of largest size. A coupling is the size of eQVzz/h, for the isotope's tabulated quadrupole moment Q (Stone, IAEA, INDC(NDS)-0833, 2021).", "Spin–orbit coupling is left out, which can move the gradients at and beside Hg. In our tests it moved some heavy elements' by next to nothing, and Bi's in Bi₂Se₃ by over half.", "We haven't compared a gradient at Hg with measurement, so the known error doesn't cover it.", "The remaining notes are on the crystal's structure and ground state.", "The gap in r²SCAN is typically 20 to 30% too narrow, by our tests."], "structure": {"cell": {"a": 3.033, "c": 12.555}, "sites": [["Li", "4e", 0, 0, 0.3116], ["Hg", "2a", 0, 0, 0], ["O", "4e", 0, 0, 0.1579]], "relaxed_in": "r²SCAN", "starting_structure": "a calculated one from the Materials Project"}, "values": {"sites": {"Li": {"Vzz_1e21_V_per_m2": 0.136, "asymmetry": 0.0, "isotope": "7Li", "quadrupole_coupling_size_MHz": 0.132, "highest_NQR_line_MHz": 0.066}, "Hg": {"Vzz_1e21_V_per_m2": -75.3, "asymmetry": 0.0, "Vzz_axis": "along c (towards a neighbouring O)", "isotope": "201Hg", "quadrupole_coupling_size_MHz": 705, "highest_NQR_line_MHz": 353}, "O": {"Vzz_1e21_V_per_m2": 14.7, "asymmetry": 0.0, "isotope": "17O", "quadrupole_coupling_size_MHz": 9.09, "highest_NQR_line_MHz": 2.73}}}, "ground_state": {"method": "r²SCAN", "program": "dft", "energy_above_hull_meV_per_atom": 121, "magnetic_order": "none"}, "notes_on_the_results": {"notes": ["The remaining notes are on the crystal's structure and ground state.", "The crystal lies 121 meV per atom above another structure of this formula, one from our own calculations in space group I4/mmm too but with its atoms arranged differently."]}, "run_times": {"this_property": ["r²SCAN single point with electric field gradients (5 atoms, 675 k-points): 14 s on 4 vCPUs (Intel Xeon)."]}}